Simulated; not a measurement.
{"material": "amorphous Sb₄₂Te₅₈", "family": "selector and phase-change alloys", "design": {"base": "Te", "second": "Sb", "second_percent": 42, "third": null, "third_percent": 0, "fourth": null, "fourth_percent": 0}, "nominal_atomic_percent": {"Sb": 42.0, "Te": 58.0}, "method": "A learned potential (a NEP) cooled 6 melts of about 100 atoms (starting temperature 1200 K) at 0.7 to 6.3 K/ps, under 0.3 GPa, and another, PET-MAD, annealed them. r²SCAN+rVV10 then relaxed each glass's atoms and volume at 0 K. The melts were cooled under a load, which was chosen to bring six trial glasses near their measured densities. So fast a quench leaves more disorder than a real glass has, and the composition may really crystallise or unmix. VASP then calculated the cells in r²SCAN+rVV10 at one k-point, without spin. A cell counts as relaxed if no force is over 0.15 eV/Å. A learned potential proposes how the ions follow a strain or a field, and directions in which it slides are pinned. That can leave one cell's modulus a fifth too high. The moduli are Voigt's averages, an upper bound. Neighbours are counted within 0.4 Å of the sum of their covalent radii but not across four-membered rings, and their means are over the atoms. The mean bond length averages each kind of bond's median. The formation energy is from the elements' crystals and molecules, whose runs had their own cutoff and k-meshes, with no correction. The electrons' responses are plain r²SCAN's. The spectrum is of independent electrons on a finer mesh, with the empty bands raised by HSE06's shift. Tauc's line is fitted where α is 100,000 to 400,000 per cm. The index is at 1550 nm, from that spectrum alone. The index leaves out the defects' absorption, below the Tauc gap or under 0.25 eV in r²SCAN. A nearly gapless cell's index can be a fifth from the others'.", "check_against_measurements": {"summary": "Against measurements on chalcogenide films and glasses, this method's mean error, and its root-mean-square error in a change, were: density 3% low and 4% (32 cases, and 1 with no value); Young's modulus 14% low and 20% (32 cases); index 7% high and 11% (18 cases); dielectric constant κ 4% high and 24% (8 cases, and 2 with no value); Tauc gap 22% low and 29% (27 cases). Over amorphous materials of all sorts, they were 1% high and 2% for 50 bond lengths, and 1% high and 13% for 53 coordination numbers. Between like materials the Tauc gap did no better than predicting no change. There were too few cases to judge dielectric constant κ. No formation energy or thermal conductivity was compared.", "properties": {"density": {"bar": "met", "least_change_taken_as_resolved": "10%"}, "Young's modulus": {"bar": "missed, with an error in a change of 20%, against a bar of 13% and 44% for predicting no change", "least_change_taken_as_resolved": "22%"}, "refractive index": {"bar": "missed, with an error in a change of 11%, against a bar of 3.5% and 22% for predicting no change", "least_change_taken_as_resolved": "13%"}, "mean bond length": {"bar": "missed, with an error in a change of 2.7% among films, against a bar of 2% and 22% for predicting no change", "least_change_taken_as_resolved": "4%"}, "mean coordination number": {"bar": "missed, with an error in a change of 13% (15% among films), against a bar of 10% and 69% for predicting no change", "least_change_taken_as_resolved": "17%"}}, "failed": {"Tauc gap, between like materials": "an error in a change of 29%, against a bar of 9% and 24% for predicting no change"}}, "remarks": ["Tauc's line is fitted to the cells' mean r²SCAN spectrum of independent electrons, raised by that much, where α is 100,000 to 400,000 cm⁻¹."], "density_g_per_cm3": {"mean": 5.849, "standard_error": 0.015, "cells": 6}, "youngs_modulus_gpa": {"mean": 20.246, "standard_error": 0.664, "cells": 6}, "refractive_index": {"mean": 4.923, "standard_error": 0.065, "cells": 4}, "tauc_gap_ev": {"mean": 0.691, "standard_error": 0.026, "cells": 4}, "mean_coordination": {"mean": 2.617, "standard_error": 0.02, "cells": 6}, "mean_bond_length_angstrom": {"mean": 2.89, "standard_error": 0.007, "cells": 6}, "formation_energy_ev_per_atom": {"mean": 0.003, "standard_error": 0.004, "cells": 6}, "reuss_lower_bound_on_youngs_modulus_gpa": 16.026, "neighbours": {"Sb": {"Sb": {"number": 0.421, "median_distance_angstrom": 2.935}, "Te": {"number": 2.817, "median_distance_angstrom": 2.889}}, "Te": {"Sb": {"number": 2.04, "median_distance_angstrom": 2.889}, "Te": {"number": 0.126, "median_distance_angstrom": 2.831}}}, "spectrum": {"note": "Near and below the gap it includes the defect states that so fast a quench leaves.", "photon_energy_ev": [0.2, 0.7, 1.2, 1.7, 2.2, 2.7, 3.2, 3.7], "epsilon_2": [0.0, 2.223, 10.26, 19.288, 24.457, 23.201, 18.707, 14.717]}, "notes_on_the_results": {"remarks": ["5 of the 6 melts showed Bragg peaks at first, and ended amorphous only when cooled again, faster.", "Cell 1 gave no response to a field. Its gap in r²SCAN is under 0.25 eV, which is too narrow for a finite field.", "Cell 2 gave no response to a field. The electrons didn't reach self-consistency.", "Cell 3 gave no response to a field. Its Born charges missed their sum rule by over 0.1 e an atom, as a stalled run's can, and it is left out.", "Cell 4 gave no response to a field. The electrons didn't reach self-consistency.", "HSE06's highest filled and lowest empty levels at Γ, which may be a defect's, lie 0.23, 0.85, 0.92, 0.82 eV apart in the cells. It puts the six levels on each side of the gap 0.26 eV further apart, on average, than r²SCAN does.", "The cells' own indices are 4.757, 5.076, 4.915, 4.944, and those cells' mean density is 5.842 g/cm³.", "These cells' mean spectrum absorbs at the index's wavelength (α is about 20,000 cm⁻¹), so that figure is the real part."]}, "run_times": ["melt and quench on a learned NEP in LAMMPS, and an anneal on PET-MAD-S 1.6, 6 runs (100 atoms): 1,102 to 1,599 s each on 4 vCPUs (AMD EPYC).", "r²SCAN+rVV10 relaxation in VASP, 6 runs (100 atoms): 582 to 2,059 s each on 16 vCPUs (AMD EPYC, Intel Xeon).", "r²SCAN response to a field in VASP, with no result, 3 runs: 116 to 14,755 s each on 16 vCPUs (AMD EPYC).", "r²SCAN+rVV10 elastic constants in VASP, 6 runs (100 atoms): 936 to 1,760 s each on 16 vCPUs (AMD EPYC, Intel Xeon).", "HSE06 levels in VASP, 4 runs (100 atoms): 153 to 319 s each on 16 vCPUs (AMD EPYC).", "r²SCAN optical spectrum in VASP, 4 runs (100 atoms): 553 to 1,247 s each on 16 vCPUs (AMD EPYC).", "r²SCAN response to a field in VASP (100 atoms): 6,305 s on 16 vCPUs (AMD EPYC)."]}